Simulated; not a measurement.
{"formula": "MgTi2O5", "space_group": "Cmcm", "property": "elastic stiffness", "method": {"name": "r²SCAN, from the stresses under strains of about 1% with the atoms relaxed, at 0 K", "program": "dft", "known_error": "In our tests of r²SCAN on semiconductors and insulators without moments, the bulk modulus was typically 6% from the measured one (167 crystals), and the shear modulus 4%, mostly too high (57)."}, "notes": ["The constants are the independent ones, in Voigt's notation, with x along a and y in the plane of a and b.", "The first three moduli are a polycrystal's, as Hill's means of Reuss's and Voigt's bounds, and they give the sound speeds and the Debye temperature. The hydrostatic bulk modulus is a single crystal's, in the limit of zero pressure. The minimum conductivity is Cahill's estimate of what vibrations alone would carry in the same solid fully disordered, at high temperature, and isn't the crystal's.", "An elastically stable crystal can still have unstable vibrations.", "The remaining notes are on the crystal's structure and ground state.", "In a wide-gap oxide of Ti, V, Nb, Ta, Mo or W, the gap in r²SCAN is typically 0 to 15% below the measured edge of absorption, by our tests."], "structure": {"cell": {"a": 3.728, "b": 9.724, "c": 10.015}, "sites": [["Mg", "4c", 0, 0.196, 0.25], ["Ti", "8f", 0, 0.1328, 0.5672], ["O", "4c", 0, 0.7833, 0.25], ["O", "8f", 0, 0.0465, 0.113], ["O", "8f", 0, 0.3137, 0.0623]], "relaxed_in": "r²SCAN", "starting_structure": "a calculated one from the Materials Project"}, "values": {"bulk_modulus_GPa": 178, "shear_modulus_GPa": 79.3, "young_modulus_GPa": 207, "poisson_ratio": 0.31, "elastically_stable": true, "elastic_constants_GPa": {"C11": 331, "C12": 158, "C13": 112, "C22": 295, "C23": 93.7, "C33": 269, "C44": 82.4, "C55": 90.5, "C66": 55.3}, "density_g_per_cm3": 3.66, "hydrostatic_bulk_modulus_GPa": 176, "bulk_modulus_bounds_GPa": [176, 180], "shear_modulus_bounds_GPa": [77.5, 81.0], "universal_anisotropy_index": 0.25, "bulk_over_shear_modulus": 2.25, "young_moduli_along_x_y_z_GPa": [230, 212, 224], "linear_compressibilities_along_x_y_z_per_TPa": [1.25, 1.92, 2.52], "longitudinal_sound_speed_km_per_s": 8.8, "transverse_sound_speed_km_per_s": 4.65, "mean_sound_speed_km_per_s": 5.2, "debye_temperature_K": 689, "minimum_lattice_thermal_conductivity_W_per_m_K": 2.0}, "measured": ["The measured bulk modulus is 167 GPa, from compression to 8 GPa, on a single crystal (quoted by He et al., 2016).", "Crystals usually soften as they warm, so a modulus that is measured at room temperature tends to lie below the true one at 0 K.", "Measured: Young's modulus 250 GPa (298 K).", "Measured: bulk modulus 158 GPa (karrooite (pseudobrookite type), disordered cations, K' fixed at 4, high-pressure X-ray diffraction).", "Measured: bulk modulus 165 GPa (karrooite (pseudobrookite type), ordered cations, K' fixed at 4, high-pressure X-ray diffraction).", "Measured: density 3.66 g/cm³ (theoretical full density).", "Measured: density 3.58 g/cm³."], "ground_state": {"method": "r²SCAN", "program": "dft", "energy_above_hull_meV_per_atom": 0, "magnetic_order": "none"}, "run_times": {"this_property": ["r²SCAN relaxation in a fixed cell for the elastic constants, 7 runs (16 atoms, 108 k-points): from 24 s to 68 s (both of those: 6 steps) on 16 vCPUs (Intel Xeon), summing to 4.5 min."]}}